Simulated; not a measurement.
{"material": "amorphous SiO₂/largely crystalline HfO₂ with an oxide layer of 50% Ba and 50% Y", "family": "dipole layers between amorphous silica and largely crystalline hafnia", "design": {"dopant": "Y", "codopant": "Ba", "share": 50}, "added_cations_1e14_per_cm2": {"Ba": 3.63, "Y": 3.63}, "method": "Learned potentials made this structure. NEP89 quenched the two films, and PET-MAD relaxed them, and then, with every mass set to 25 u, melted the middle of the stack at 5000 K, held it at 3200 K for 4.5 ps, cooled it to 1400 K in 9 ps and then to 100 K, and relaxed it. r²SCAN at 500 eV (PAW, Γ point, dipole correction) then relaxed it for up to 12 steps, towards 0.12 eV/Å. Atoms tagged 0 stayed where the potentials put them, and those tagged 2 moved as one body. The undoped stacks' and crystalline oxides' values were calculated beforehand in the DFT code, with the same PAW files. A threshold shift is the vacuum step of a blank, which is the same stack with a layer of HfO₂, less this stack's.", "check_against_measurements": "This method missed its check: for six elements, differences between mean shifts were 0.32 V off, where 0.25 was allowed and predicting no change gives 0.44. That supports a large change's direction, and not its size. The other quantities are unchecked. No measured shift was compared for Ba. Measured with Y alone, in other stacks: −0.14 V for 0.1 nm of its oxide, and −0.22 V for 0.7 nm (Zheng et al., IEEE Transactions on Electron Devices, 2022).", "limits": "There is no silicon channel, gate metal or fixed charge, and the layer was put at the interface by hand. The potentials have no explicit long-range electrostatics. PET-MAD's energies favour large dipoles more than r²SCAN's do, so it probably exaggerates differences between layers. The slab's free faces can set its gap. The melt's height is fixed by an assumed volume for each oxide, which the added thickness mostly repeats.", "note": "This is one small glass. Its step scatters from glass to glass by 0.6 to 1.2 V, depending on the layer, so only the mean of many is a prediction. A state's shares are as the DFT code divides it among the atoms, and another division would give other shares.", "zero_of_the_shifts": "The blank only adds HfO₂ to HfO₂, which should shift nothing, yet its vacuum step lies 0.26 ± 0.05 V from that of the stack with no layer, for an unknown cause. So the zero of these shifts is unsure by about that much, and those from the blank were mostly more negative than the measured ones.", "threshold_shift_of_all_cells_V": {"mean": -1.091, "standard_error": 0.063, "cells": 128, "mean_from_the_stack_with_no_layer": -0.827}, "r2SCAN": {"vacuum_step_hafnia_less_silica_eV": 0.109, "slab_gap_eV": 3.984, "highest_filled_state_shares": {"Si": 0.0, "O": 0.96, "Hf": 0.04, "Ba": 0.0, "Y": 0.0}, "lowest_empty_state_shares": {"Si": 0.29, "O": 0.67, "Hf": 0.01, "Ba": 0.02, "Y": 0.0}, "threshold_shift_V": -1.35, "largest_force_left_eV_per_angstrom": 0.096, "dopants": {"Ba": {"effective_coordination_number": 4.89, "oxygen_bond_angstrom": 2.705, "share_of_its_oxygens_on_Si": 0.67, "share_of_its_oxygens_on_Hf": 0.39}, "Y": {"effective_coordination_number": 5.29, "oxygen_bond_angstrom": 2.257, "share_of_its_oxygens_on_Si": 0.5, "share_of_its_oxygens_on_Hf": 0.6}}, "Si_O_Si_bridges": 40, "oxygens_on_one_Si": 16, "O_O_bonds": 0}, "structure_from_the_learned_potentials": {"cell_angstrom": [10.5, 10.5, 30.0], "elements": "Si Si O O O O Si Si O Si Si Si O O Si O O O O O Si Si Si O Si Si O O Si Si O Si O O O O O Si Si O O O O O O O O O O O Si O Si O O O Si O O O Si O O O O O O O O Si Si O O O O O Hf Hf Hf O O O Hf O O O O O Hf O Hf O Hf O O O O Hf O O Hf O Hf Hf Hf O O Hf Hf O Hf O O O O O Hf O O O O O Hf Hf Hf O Hf O Hf O O O O O O Hf O O O O O Hf O Hf Ba O Y O O O O Ba O O O Ba O Y Y O Y Ba", "tags": "111011101000100000101010100111110001000011100110010010100101111001100101112111111212122221212121122212221112112222121112212121122211112222221121111111111111111111", "positions_angstrom": [[1.632, 1.72, 11.49], [8.22, 1.007, 9.47], [1.868, 5.751, 9.886], [2.651, 1.291, 7.469], [5.114, 1.81, 13.732], [8.398, 6.601, 12.522], [3.512, 1.813, 13.983], [8.625, 1.405, 6.36], [5.883, 6.562, 11.41], [2.862, 2.906, 7.4], [1.826, 6.92, 8.753], [10.411, 3.842, 6.31], [3.075, 0.509, 14.884], [6.499, 3.457, 7.633], [7.624, 4.631, 7.677], [4.256, 3.054, 6.478], [7.015, 5.874, 6.853], [8.949, 10.359, 5.937], [6.754, 8.625, 12.875], [7.37, 8.236, 5.812], [9.45, 0.58, 12.231], [3.783, 0.12, 7.507], [2.656, 4.333, 10.187], [3.461, 9.398, 6.476], [7.155, 7.465, 11.866], [7.291, 8.768, 9.018], [8.755, 1.414, 8.003], [0.123, 5.538, 13.458], [9.106, 5.15, 12.915], [7.793, 3.949, 10.555], [8.127, 1.138, 12.991], [5.277, 5.132, 11.853], [2.096, 7.242, 5.607], [6.136, 8.044, 8.128], [7.091, 1.838, 5.874], [4.911, 5.104, 13.38], [9.135, 4.276, 7.223], [0.604, 6.722, 6.094], [6.324, 7.329, 6.664], [3.176, 3.6, 8.858], [2.924, 1.526, 12.452], [0.24, 1.62, 12.298], [7.663, 2.387, 10.107], [7.843, 4.937, 9.241], [9.776, 2.42, 5.728], [7.627, 8.098, 10.427], [1.608, 8.389, 9.509], [1.421, 3.504, 6.893], [3.222, 7.095, 7.929], [9.081, 4.322, 11.479], [3.409, 7.758, 6.451], [8.639, 8.682, 8.059], [5.943, 5.193, 16.958], [4.869, 7.239, 5.942], [3.251, 9.151, 11.425], [10.0, 7.893, 5.829], [8.78, 8.806, 6.41], [1.744, 0.538, 10.339], [7.026, 10.352, 9.266], [6.469, 4.061, 11.504], [0.672, 6.027, 14.999], [8.427, 4.307, 14.057], [1.701, 3.25, 10.908], [5.224, 0.85, 7.282], [3.758, 9.966, 8.968], [2.01, 6.855, 14.575], [3.955, 4.758, 11.005], [0.204, 5.249, 5.473], [0.657, 6.54, 7.711], [2.593, 9.641, 10.074], [5.748, 2.313, 6.761], [9.208, 0.392, 10.58], [5.811, 6.702, 16.314], [3.815, 2.042, 20.042], [7.901, 2.507, 24.521], [5.485, 7.681, 19.208], [5.726, 8.414, 17.335], [0.275, 4.118, 20.145], [4.181, 8.206, 20.61], [10.134, 4.638, 18.232], [2.876, 3.14, 14.627], [2.651, 6.012, 24.515], [9.218, 6.368, 17.722], [10.342, 2.51, 24.464], [7.554, 0.862, 19.235], [7.903, 6.006, 24.516], [2.644, 9.511, 24.519], [10.296, 7.763, 22.507], [9.047, 7.759, 24.094], [0.089, 0.957, 19.016], [6.46, 9.507, 22.994], [6.404, 2.502, 20.977], [9.048, 0.756, 24.096], [8.923, 3.197, 20.224], [7.573, 4.254, 22.704], [8.999, 6.514, 19.799], [8.92, 9.23, 20.386], [3.794, 0.758, 24.094], [5.046, 0.757, 22.509], [7.576, 0.755, 22.708], [2.024, 0.851, 19.962], [5.047, 7.756, 22.507], [3.794, 7.76, 24.091], [3.797, 4.259, 24.096], [9.231, 0.702, 20.354], [6.229, 9.406, 20.922], [1.16, 2.444, 20.89], [1.211, 6.012, 22.988], [7.462, 7.786, 20.033], [6.654, 5.936, 20.838], [6.461, 6.006, 22.993], [7.574, 7.758, 22.706], [5.046, 4.258, 22.511], [10.298, 0.758, 22.508], [1.11, 9.781, 20.875], [10.343, 6.011, 24.461], [7.158, 4.105, 20.001], [5.227, 0.029, 18.444], [2.546, 1.18, 17.919], [2.324, 7.763, 22.7], [2.326, 0.762, 22.703], [4.304, 4.971, 17.488], [6.46, 2.504, 22.994], [6.64, 1.328, 17.448], [1.208, 9.512, 22.989], [5.95, 3.016, 18.627], [5.458, 0.778, 20.333], [10.338, 9.512, 24.464], [1.211, 2.511, 22.991], [2.649, 2.511, 24.52], [7.188, 5.181, 18.04], [9.825, 6.662, 15.699], [5.981, 4.164, 15.745], [2.119, 3.944, 18.784], [5.085, 9.507, 24.462], [9.048, 4.256, 24.092], [5.091, 2.507, 24.468], [5.093, 6.011, 24.467], [7.896, 9.508, 24.527], [2.325, 4.26, 22.704], [3.651, 10.064, 20.464], [3.871, 2.971, 18.283], [10.297, 4.257, 22.506], [3.791, 0.135, 16.689], [8.308, 9.173, 14.779], [4.761, 1.945, 16.713], [2.177, 6.035, 18.085], [7.768, 7.994, 17.973], [6.153, 10.073, 16.218], [0.409, 7.34, 18.083], [8.034, 1.808, 16.144], [0.224, 2.622, 16.628], [9.929, 9.682, 12.876], [2.706, 7.38, 19.71], [3.774, 8.677, 16.994], [1.174, 7.909, 12.362], [0.99, 5.815, 20.831], [0.327, 7.852, 20.222], [3.663, 5.075, 15.027], [1.384, 4.97, 16.036], [7.032, 2.744, 14.352], [5.449, 0.06, 11.845]]}, "structure_after_r2SCAN": {"cell_angstrom": [10.5, 10.5, 30.0], "elements": "Si Si O O O O Si Si O Si Si Si O O Si O O O O O Si Si Si O Si Si O O Si Si O Si O O O O O Si Si O O O O O O O O O O O Si O Si O O O Si O O O Si O O O O O O O O Si Si O O O O O Hf Hf Hf O O O Hf O O O O O Hf O Hf O Hf O O O O Hf O O Hf O Hf Hf Hf O O Hf Hf O Hf O O O O O Hf O O O O O Hf Hf Hf O Hf O Hf O O O O O O Hf O O O O O Hf O Hf Ba O Y O O O O Ba O O O Ba O Y Y O Y Ba", "tags": "111011101000100000101010100111110001000011100110010010100101111001100101112111111212122221212121122212221112112222121112212121122211112222221121111111111111111111", "positions_angstrom": [[1.575, 1.69, 11.449], [8.204, 1.011, 9.467], [1.838, 5.733, 9.859], [2.651, 1.291, 7.469], [5.056, 1.639, 13.678], [8.23, 6.493, 12.51], [3.453, 1.685, 13.934], [8.625, 1.405, 6.36], [5.748, 6.553, 11.365], [2.862, 2.906, 7.4], [1.826, 6.92, 8.753], [10.411, 3.842, 6.31], [2.936, 0.324, 14.703], [6.499, 3.457, 7.633], [7.624, 4.631, 7.677], [4.256, 3.054, 6.478], [7.015, 5.874, 6.853], [8.949, 10.359, 5.937], [6.665, 8.586, 12.841], [7.37, 8.236, 5.812], [9.424, 0.497, 12.204], [3.783, 0.12, 7.507], [2.583, 4.299, 10.181], [3.461, 9.398, 6.476], [7.046, 7.415, 11.843], [7.291, 8.768, 9.018], [8.755, 1.414, 8.003], [-0.019, 5.418, 13.396], [8.952, 5.051, 12.907], [7.702, 3.925, 10.534], [8.093, 1.048, 12.944], [5.179, 5.119, 11.865], [2.096, 7.242, 5.607], [6.136, 8.044, 8.128], [7.091, 1.838, 5.874], [4.854, 5.108, 13.402], [9.135, 4.276, 7.223], [0.604, 6.722, 6.094], [6.324, 7.329, 6.664], [3.176, 3.6, 8.858], [2.893, 1.544, 12.369], [0.21, 1.538, 12.293], [7.578, 2.368, 10.071], [7.843, 4.937, 9.241], [9.776, 2.42, 5.728], [7.571, 8.061, 10.419], [1.589, 8.386, 9.477], [1.421, 3.504, 6.893], [3.222, 7.095, 7.929], [8.981, 4.232, 11.474], [3.409, 7.758, 6.451], [8.639, 8.682, 8.059], [5.686, 4.82, 16.953], [4.869, 7.239, 5.942], [3.209, 9.133, 11.406], [10.0, 7.893, 5.829], [8.78, 8.806, 6.41], [1.697, 0.515, 10.292], [7.026, 10.352, 9.266], [6.35, 4.058, 11.429], [0.498, 5.854, 14.948], [8.272, 4.189, 14.037], [1.584, 3.21, 10.828], [5.224, 0.85, 7.282], [3.758, 9.966, 8.968], [1.848, 6.683, 14.549], [3.827, 4.707, 11.08], [0.204, 5.249, 5.473], [0.657, 6.54, 7.711], [2.562, 9.632, 10.055], [5.748, 2.313, 6.761], [9.207, 0.388, 10.546], [5.478, 6.294, 16.242], [3.532, 1.652, 19.905], [7.583, 2.143, 24.417], [5.209, 7.35, 19.067], [5.473, 8.067, 17.199], [-0.025, 3.729, 20.057], [3.902, 7.832, 20.483], [9.934, 4.356, 18.137], [2.863, 3.002, 14.633], [2.333, 5.648, 24.411], [8.958, 6.071, 17.625], [10.025, 2.146, 24.36], [7.293, 0.5, 19.148], [7.585, 5.642, 24.412], [2.326, 9.147, 24.415], [9.979, 7.399, 22.403], [8.73, 7.395, 23.99], [-0.188, 0.598, 18.856], [6.143, 9.143, 22.89], [6.102, 2.129, 20.878], [8.73, 0.392, 23.992], [8.623, 2.863, 20.096], [7.256, 3.89, 22.6], [8.72, 6.183, 19.698], [8.636, 8.874, 20.267], [3.477, 0.394, 23.99], [4.729, 0.393, 22.405], [7.258, 0.391, 22.604], [1.749, 0.486, 19.818], [4.73, 7.392, 22.403], [3.477, 7.396, 23.987], [3.479, 3.895, 23.992], [8.997, 0.324, 20.245], [5.934, 9.037, 20.814], [0.833, 2.039, 20.786], [0.893, 5.648, 22.884], [7.174, 7.433, 19.92], [6.346, 5.599, 20.744], [6.143, 5.642, 22.889], [7.257, 7.394, 22.602], [4.729, 3.893, 22.407], [9.98, 0.394, 22.404], [0.786, 9.461, 20.753], [10.026, 5.647, 24.357], [6.851, 3.746, 19.946], [4.973, -0.345, 18.303], [2.293, 0.788, 17.754], [2.007, 7.398, 22.596], [2.008, 0.397, 22.599], [4.052, 4.593, 17.467], [6.142, 2.14, 22.89], [6.419, 0.968, 17.348], [0.89, 9.148, 22.885], [5.688, 2.647, 18.538], [5.182, 0.401, 20.212], [10.021, 9.148, 24.36], [0.894, 2.146, 22.887], [2.332, 2.147, 24.416], [6.928, 4.85, 18.025], [9.635, 6.468, 15.625], [5.824, 3.796, 15.749], [1.804, 3.447, 18.651], [4.768, 9.143, 24.358], [8.73, 3.891, 23.988], [4.774, 2.143, 24.364], [4.776, 5.647, 24.363], [7.578, 9.143, 24.423], [2.008, 3.896, 22.6], [3.36, 9.68, 20.324], [3.626, 2.585, 18.152], [9.98, 3.892, 22.402], [3.56, -0.197, 16.522], [8.212, 9.075, 14.769], [4.558, 1.571, 16.605], [1.807, 5.578, 18.092], [7.51, 7.642, 17.844], [5.982, 9.728, 16.111], [0.138, 7.019, 18.018], [7.862, 1.439, 16.07], [0.088, 2.319, 16.592], [9.883, 9.586, 12.824], [2.423, 7.036, 19.59], [3.559, 8.344, 16.75], [1.196, 7.857, 12.407], [0.727, 5.43, 20.688], [0.048, 7.498, 20.142], [3.522, 5.004, 15.009], [1.186, 4.766, 15.959], [6.959, 2.548, 14.344], [5.417, 0.017, 11.757]]}, "run_times": ["melt and quench of 2 cells with the learned potential PET-MAD, 64 runs (162 atoms): 2,029 to 4,530 s each on 4 vCPUs (AMD EPYC, Intel Xeon).", "r²SCAN relaxation, 128 runs (162 atoms): 105 to 1,453 s each on 16 vCPUs (AMD EPYC, Intel Xeon).", "HSE06 single point, 4 runs (162 atoms): 361 to 460 s each on 16 vCPUs (AMD EPYC)."]}